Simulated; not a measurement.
{"formula": "Li2Pb5Cl12", "space_group": "C2/m", "property": "relaxed structure and formation energy", "method": {"name": "r²SCAN+rVV10", "program": "dft"}, "notes": ["A learned potential took the relaxation's first steps, and DFT finished it. No distortion of lower symmetry was looked for, except any that an order of spins or orbitals brings, so the crystal may be unstable against one.", "The values with spin–orbit coupling rest on a further run, with no atom moved. All the others leave it out. In our tests on four compounds of Pb, formation energies lay 0.12 eV per atom below measured enthalpies on average without the coupling, and 0.03 below with it.", "The hull is built from a list of measured and predicted phases of these elements, in the same method. Most of those were relaxed by a learned potential and then loosely by DFT, which in a few left the potential's cell as it was.", "Without spin–orbit coupling, which lowers free atoms of Tl, Pb, Bi and Po, the cohesive energy is too high.", "A label such as Pb1 counts that element's sites, in the structure's order.", "The formation energy is relative to bcc Li, fcc Pb and Cl₂ molecules.", "Our list of phases has no other structure of this formula, so none was compared.", "Without spin–orbit coupling, the gap in r²SCAN+rVV10 of a halide of Tl or Pb is typically about 10% too narrow.", "With spin–orbit coupling a gap in r²SCAN+rVV10 is usually too narrow, so it needn't be nearer the real one than the gap without."], "structure": {"cell": {"a": 15.929, "b": 7.427, "c": 9.052, "beta": 106.87}, "sites": [["Li", "4g", 0, 0.2252, 0], ["Pb", "2c", 0, 0, 0.5], ["Pb", "4i", 0.315, 0, 0.6595], ["Pb", "4i", 0.3184, 0, 0.156], ["Cl", "4i", 0.0042, 0, 0.8099], ["Cl", "4i", 0.4976, 0, 0.7961], ["Cl", "8j", 0.1496, 0.2502, 0.5714], ["Cl", "8j", 0.1659, 0.2561, 0.0875]], "relaxed_in": "r²SCAN+rVV10", "before_relaxation": {"source": "a calculated one from the Alexandria database", "space_group": "C2/m", "cell": {"a": 16.135, "b": 7.573, "c": 9.188, "beta": 106.84}, "sites": [["Li", "4g", 0, 0.2226, 0], ["Pb", "2c", 0, 0, 0.5], ["Pb", "4i", 0.3168, 0, 0.6604], ["Pb", "4i", 0.3189, 0, 0.1562], ["Cl", "4i", 0.0033, 0, 0.8087], ["Cl", "4i", 0.4984, 0, 0.8], ["Cl", "8j", 0.1499, 0.2501, 0.5716], ["Cl", "8j", 0.1669, 0.2595, 0.0876]]}}, "values": {"formation_energy_eV_per_atom": -1.553, "energy_above_hull_meV_per_atom": 50, "cohesive_energy_eV_per_atom": 3.37, "band_gap_eV": 3.3, "gap_is_direct": false, "least_direct_gap_eV": 3.53, "density_g_per_cm3": 4.78, "volume_Å3_per_atom": 26.97, "magnetic_order": "none", "formation_energy_with_spin_orbit_eV_per_atom": -1.469, "band_gap_with_spin_orbit_eV": 2.53, "least_direct_gap_with_spin_orbit_eV": 2.73, "dimensions_of_bonding": 3, "is_polar": false, "nearest_neighbours_Å": {"Li–Cl": 2.41, "Pb–Cl": 2.79}, "neighbours": {"Li": "6 Cl (2 at 2.41, 2 at 2.54 and 2 at 2.74 Å) [LiCl₆ octahedron, uneven bonds, angles 84 to 95°]", "Pb1": "6 Cl (2 at 2.79 and 4 at 2.94 Å) [PbCl₆ octahedron, angles 78 to 102°]", "Pb2 and Pb3": "7 Cl at 2.81 to 3.13 Å", "Cl1": "2 Li at 2.41 Å (88° apart) and 1 Pb at 2.79 Å", "Cl2": "2 Li at 2.74 Å and 2 Pb at 2.81 and 2.84 Å", "Cl3": "4 Pb at 2.94 to 3.13 Å", "Cl4": "1 Li at 2.54 Å and 3 Pb (1 at 2.87, 1 at 2.92 and 1 at 3.00 Å)"}, "shortest_distances_of_other_pairs_Å": {"Li–Li": 3.34}, "lowest_mixture_of_other_formulas": [{"formula": "PbCl2", "space_group": "Pnma", "share_of_atoms": 0.789, "formation_energy_eV_per_atom": -1.464, "structure_is_from": "the Materials Project"}, {"formula": "LiCl", "space_group": "Fm-3m", "share_of_atoms": 0.21, "formation_energy_eV_per_atom": -2.126, "structure_is_from": "the Materials Project"}], "energy_above_that_mixture_meV_per_atom": 50}, "notes_on_the_results": {"notes": ["Through its 6 Cl, Li shares edges with 2 Li and 4 Pb, and corners with 4 Pb. Through its 6 Cl, Pb1 shares edges with 2 Pb, and corners with 4 Li and 8 Pb (Pb–Cl–Pb 120 to 123°). Through its 7 Cl, Pb2 shares edges with 2 Li and 7 Pb, and corners with 3 Pb. Through its 7 Cl, Pb3 shares edges with 2 Li and 6 Pb, and corners with 2 Li and 3 Pb.", "The relaxed crystal is itself among the listed phases, one from Alexandria.", "No moments survive from a start with parallel spins.", "The band gap is indirect, from the zone-boundary point k = (0.5, 0.5, −0.5) to the zone-boundary point k = (1, 0, 0). The least direct gap lies at a point near k = (0.77, 0, −0.56). Here k is in the reciprocal axes of the conventional cell."], "on_the_method": {"known_error": "On compounds with a large volume per atom in our tests, it missed measured formation enthalpies by 0.06 eV per atom and volumes by 1.7% on average. Its competing phases and elements may have used any of our builds. Put on one zero, their energies agreed within 0.13 meV per atom in nine of ten, but about one magnetic run in fifty ended in another state."}}, "run_times": {"relaxation_and_ground_state": ["The learned potential PET-MAD, first guess at the structure, which DFT may not use (19 atoms): 16 s on 4 vCPUs (AMD EPYC).", "r²SCAN+rVV10 single point (19 atoms, 3×3×3 k-mesh, spin-polarised): 21 s on 16 vCPUs (Intel Xeon).", "r²SCAN+rVV10 single point (19 atoms, 15 k-points): 19 s on 4 vCPUs (Intel Xeon).", "r²SCAN+rVV10 relaxation, 2 runs (19 atoms): 10 s (3×3×3 k-mesh, 7 steps) and 18 s (96 k-points, 2 steps) on 16 vCPUs.", "r²SCAN+rVV10 single point with band energies, 5 runs (19 atoms, 3×3×3 k-mesh): from 5 s (bands at 17 k-points) to 18 s (bands at 67 k-points) on 16 vCPUs, summing to 60 s.", "r²SCAN+rVV10+SOC single point with band energies, 2 runs (19 atoms, 15 k-points): 17 s (bands at 11 k-points) and 24 s (with a search for the band edges over many further k-points) on 16 vCPUs (Intel Xeon).", "Together these used 42 vCPU-minutes."]}}